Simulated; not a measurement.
{"formula": "Rb3SI", "space_group": "Pnma", "property": "electric field gradients and quadrupole couplings", "method": {"name": "r²SCAN+rVV10", "program": "dft", "known_error": "In our tests on 74 crystals, 83 quadrupole couplings of various elements lay typically 10% from the measured ones, and within 25% four times in five, though small ones can be far off."}, "notes": ["The gradients are for atoms at rest. Vzz is the tensor's principal value of largest size. A coupling is the size of eQVzz/h, for the isotope's tabulated quadrupole moment Q (Stone, IAEA, INDC(NDS)-0833, 2021). A site's number counts its element's sites in the structure's order.", "Spin–orbit coupling is left out, which can move the gradients at and beside I. In our tests it moved some heavy elements' by next to nothing, and Bi's in Bi₂Se₃ by over half.", "The remaining notes are on the crystal's structure and ground state.", "The gap in r²SCAN+rVV10 is typically 20 to 30% too narrow, by our tests."], "caution": "Some of these results are doubtful; see the notes after them.", "structure": {"cell": {"a": 8.7, "b": 5.089, "c": 18.969}, "sites": [["Rb", "4c", 0.0168, 0.25, 0.088], ["Rb", "4c", 0.1539, 0.25, 0.7013], ["Rb", "4c", 0.3712, 0.25, 0.9572], ["S", "4c", 0.2655, 0.25, 0.5446], ["I", "4c", 0.1473, 0.25, 0.3021]], "relaxed_in": "r²SCAN+rVV10", "starting_structure": "a calculated one from the Alexandria database"}, "values": {"sites": {"Rb1": {"Vzz_1e21_V_per_m2": 3.35, "asymmetry": 0.25, "isotope": "87Rb", "quadrupole_coupling_size_MHz": 10.8, "highest_NQR_line_MHz": 5.47}, "Rb2": {"Vzz_1e21_V_per_m2": -3.07, "asymmetry": 0.9, "isotope": "87Rb", "quadrupole_coupling_size_MHz": 9.9, "highest_NQR_line_MHz": 5.58}, "Rb3": {"Vzz_1e21_V_per_m2": 5.76, "asymmetry": 0.34, "isotope": "87Rb", "quadrupole_coupling_size_MHz": 18.6, "highest_NQR_line_MHz": 9.48}, "S": {"Vzz_1e21_V_per_m2": 1.17, "asymmetry": 0.18, "isotope": "33S", "quadrupole_coupling_size_MHz": 1.97, "highest_NQR_line_MHz": 0.989}, "I": {"Vzz_1e21_V_per_m2": 3.36, "asymmetry": 0.92, "Vzz_axis": "along b", "isotope": "127I", "quadrupole_coupling_size_MHz": 55.9, "highest_NQR_line_MHz": 15.0}}}, "ground_state": {"method": "r²SCAN+rVV10", "program": "dft", "energy_above_hull_meV_per_atom": 23, "magnetic_order": "none"}, "notes_on_the_results": {"notes": ["By Löwdin's projections, I's p orbital along the axis of Vzz holds 1.90 electrons, and the two across it 1.91 each on average. These counts move charge from anions to cations, so they compare only between sites with like neighbours, and to about 0.03 electron. In our tests an imbalance of under 0.2 electron followed the gradient poorly.", "Where the asymmetry is near 1, Vzz's sign and axis say little."]}, "run_times": {"this_property": ["r²SCAN+rVV10 single point with electric field gradients (20 atoms, 60 k-points): 21 s on 16 vCPUs (Intel Xeon).", "r²SCAN+rVV10 single point (20 atoms, 60 k-points): 12 s on 16 vCPUs (AMD EPYC).", "Together these used 8.8 vCPU-minutes."]}}